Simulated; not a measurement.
{"formula": "BaAg2In5", "space_group": "Immm", "property": "surface energy and work function", "of": {"face": "(1 0 3)", "termination": "Ag, with 2 In at 0.55 Å beneath it as cut"}, "method": {"name": "r²SCAN on a slab", "program": "dft", "known_error": "In our r²SCAN tests, work functions were 0.2 eV too low on average and up to 0.7 (37 faces of 16 crystals), and five elements' mean surface energies within 21% of measurement; compounds' are untested."}, "notes": ["The surface stress is rough: in our test on one face of a metal, it went from 0.8 to 1.9 N/m with the mesh and the thickness.", "The cut breaks 11.1 In–In (3.21 to 3.41 Å), 8.3 Ag–In (2.79 to 2.99 Å), 5.6 Ba–In (3.77 Å) and 2.8 Ba–Ag (3.62 Å) bonds per nm², for the two new faces together.", "The slab is bare and stoichiometric. A learned potential (PET-OMat) chose its cut and starting positions, from which r²SCAN relaxed it. A reconstruction may have been missed, and no other thickness was tried."], "values": {"surface_energy_J_per_m2": 0.49, "work_function_eV": 3.81, "tensile_surface_stress_averaged_over_directions_N_per_m": 1.0, "outer_atoms_move_out_from_slab_middle_A": {"Ag": -0.33}}, "structure": {"cell": {"a": 4.572, "b": 8.117, "c": 11.194}, "sites": [["Ba", "2a", 0, 0, 0], ["Ag", "4j", 0.5, 0, 0.251], ["In", "2d", 0.5, 0, 0.5], ["In", "8l", 0, 0.1902, 0.3541]], "relaxed_in": "r²SCAN", "starting_structure": "a calculated one from the Alexandria database", "slab": {"atoms": 32, "thickness_A": 11.6, "surface_cell": {"a": 8.12, "b": 9.74, "gamma": 114.6}}}, "ground_state": {"method": "r²SCAN", "program": "dft", "energy_above_hull_meV_per_atom": 30, "magnetic_order": "none"}, "run_times": {"this_property": ["The learned potential PET-OMat, first guess at the structure, which DFT may not use (8 atoms): 10 s on 4 vCPUs (AMD EPYC).", "The learned potential PET-OMat, screening and relaxations of candidate slabs, 3 runs (at most 112 atoms): from 34 s (1 face) to 6.7 min (14 faces) on 16 vCPUs (AMD EPYC), summing to 8.0 min.", "r²SCAN relaxation in a fixed cell, 3 runs (cell with vacuum): from 43 s (16 atoms, 64 k-points, 4 steps) to 2.5 min (32 atoms, 20 k-points, 5 steps) on 16 vCPUs, summing to 4.1 min.", "r²SCAN relaxation in a fixed cell (40 atoms, 20 k-points, cell with vacuum, 5 steps): 2.9 min on 4 vCPUs (AMD EPYC).", "r²SCAN single point, 3 runs: from 2.2 min (40 atoms, 35 k-points, cell with vacuum) to 7.0 min (8 atoms, 1,015 k-points) on 4 vCPUs, summing to 12 min.", "r²SCAN single point, 4 runs: from 77 s (16 atoms, 144 k-points, cell with vacuum) to 2.4 min (32 atoms, 48 k-points, cell with vacuum) on 16 vCPUs (Intel Xeon), summing to 6.4 min.", "r²SCAN single point (8 atoms, 1,127 k-points): 61 s on 4 vCPUs (Intel Xeon 6975P-C).", "Together these used 6.0 vCPU-hours.", "These runs were for 4 cuts of its faces together."]}}